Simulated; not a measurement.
{"formula": "BeO", "space_group": "P6_3mc", "property": "an insulator's gap by GW with its levels iterated, and r²SCAN's screening held", "method": {"name": "evGW₀, starting from the crystal as relaxed in r²SCAN", "program": "VASP 6.6.1; our DFT code", "as_run": ["evGW₀, by VASP on top of our DFT code's G₀W₀, on the structure that r²SCAN relaxed in our DFT code, without spin–orbit coupling or phonons. The levels in G are iterated, while the orbitals and the screening stay r²SCAN's."], "by_quantity": ["band gap, least direct gap: evGW₀"], "in_general": "The quasiparticle levels are put back into the Green's function until they reproduce themselves, while the orbitals and the screening stay r²SCAN's. That suits s and p semiconductors, and fails where r²SCAN's bands are poor. Spin–orbit coupling and phonons are left out. On nine simple solids it missed measured gaps, with phonons' effect removed, by 0.1 eV on average and 0.4 at worst. Our DFT code calculates the first step and VASP the further cycles. Our own scripts extrapolate the first step in plane waves and k-points, add the cycles' change, and interpolate onto denser bands."}, "notes": ["evGW₀, by VASP on top of our DFT code's G₀W₀, on the structure that r²SCAN relaxed in our DFT code, without spin–orbit coupling or phonons. The levels in G are iterated, while the orbitals and the screening stay r²SCAN's.", "Convergence: the first step is our DFT code's, extrapolated in its k-mesh and basis. What the cycles add to it is VASP's, on 75 k-points with the screening cut off at 100 eV. The numerical error is about ±0.08 eV, its largest part from the first step's extrapolations."], "values": {"band_gap_by_evGW₀_in_eV": 11.51, "least_direct_gap_by_evGW₀_in_eV": 11.51}, "structure": {"cell": {"a": 2.69, "c": 4.37}, "sites": [["Be", "2b", "1/3", "2/3", 0], ["O", "2b", "1/3", "2/3", 0.3777]], "relaxed_in": "r²SCAN", "starting_structure": "a measured one from the Crystallography Open Database"}, "notes_on_the_results": {"notes": ["Band gap by evGW₀: 11.51 eV, direct, at Γ.", "Between the two edge states r²SCAN gives a gap of 8.55 eV, one step of GW from it gives 11.18 and evGW₀ gives 11.51.", "One step keeps only the share Z of the correction, 0.83 at the top and 0.87 at the bottom, and iterating the levels restores part of the rest."], "on_the_method": {"caveats": ["The numerical error is about ±0.08 eV, its largest part from the first step's extrapolations."], "uncertainty_of_the_calculation": {"band gap": "0.08 eV"}}}, "run_times": {"this_calculation": ["Our DFT code, G₀W₀@r²SCAN quasiparticle energies with their ground state, 6 runs (4 atoms): from 2 s (18 k-points, 70 bands, 100 eV screening cutoff) to 3.9 min (18 k-points, 924 bands, 600 eV screening cutoff) on 4 vCPUs (Intel Xeon), summing to 5.9 min.", "Our DFT code, r²SCAN single point with band energies, 2 runs (4 atoms, 486 k-points): 1 s (bands at 37 k-points) and 1 s (bands at 5 k-points) on 4 vCPUs (Intel Xeon)."]}}